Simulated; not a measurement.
{"formula": "NaV2O4", "space_group": "Pmc2_1", "property": "Bader charges", "method": {"name": "r²SCAN+U (U = 1 eV on V), with Bader's analysis of the density", "program": "our DFT code", "known_error": "In our tests on over 100 crystals, our DFT code's and VASP's mean charges of an element differed by 0.01 e in the median, and by about 0.3 e at most, in perchlorates, where our DFT code's match a calculation with all the electrons."}, "notes": ["Sites are numbered by element in the order of the structure's list, and are given only where an element's atoms differ by 0.05 e or more.", "A Bader charge is not an oxidation state: in a salt it's usually smaller, and in an alloy it also counts how the atoms share the space.", "Our own script averages the atoms' charges, and gives any maximum of the density on a bond between two like atoms of a non-metal or metalloid to those atoms.", "The remaining notes are on the crystal's structure and ground state.", "In our tests on oxides, the gap in r²SCAN with a U missed measured ones by 0.5 eV on average, and was about as often too wide as too narrow.", "r²SCAN+U can choose the wrong magnetic order, or give one to a crystal that really has none.", "With a U, an order of the d orbitals can distort a crystal far more than it really does."], "structure": {"cell": {"a": 2.96, "b": 10.623, "c": 9.018}, "sites": [["Na", "2a", 0, 0.0988, 0], ["Na", "2b", 0.5, 0.3996, 0.4891], ["V", "2a", 0, 0.1422, 0.6802], ["V", "2a", 0, 0.3539, 0.1647], ["V", "2b", 0.5, 0.1424, 0.3263], ["V", "2b", 0.5, 0.3634, 0.8111], ["O", "2a", 0, 0.0366, 0.2627], ["O", "2a", 0, 0.2671, 0.3567], ["O", "2a", 0, 0.3274, 0.6718], ["O", "2a", 0, 0.3962, 0.9663], ["O", "2b", 0.5, 0.1039, 0.5286], ["O", "2b", 0.5, 0.1766, 0.8203], ["O", "2b", 0.5, 0.2296, 0.1358], ["O", "2b", 0.5, 0.4598, 0.2326]], "relaxed_in": "r²SCAN+U (U = 1 eV on V)", "starting_structure": "a calculated one from the Materials Project"}, "values": {"mean_charges_e": {"Na": 0.88, "V": 2.07, "O": -1.25}, "charges_of_unlike_sites_e": {"V1": 1.98, "V2": 2.16, "V3": 2.16, "V4": 1.97}, "mean_basin_volumes_Å3": {"Na": 7.4, "V": 7.4, "O": 12.2}}, "ground_state": {"method": "r²SCAN+U", "program": "our DFT code", "energy_above_hull_meV_per_atom": 0, "magnetic_order": "ferromagnetic"}, "notes_on_the_results": {"notes": ["The remaining notes are on the crystal's structure and ground state.", "The crystal's structure is within 0.1 Å of space group Pnma.", "The crystal's relaxation began in space group Pnma with 28 atoms in the primitive cell, and didn't keep that symmetry."]}, "run_times": {"this_property": ["Our DFT code, r²SCAN+U single point with Bader charges (28 atoms, 160 k-points, spin-polarised): 91 s on 16 vCPUs (AMD EPYC)."]}}